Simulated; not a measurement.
{"formula": "SbBr3", "space_group": "Pnma", "property": "relaxed structure and formation energy", "method": {"name": "r²SCAN+rVV10", "program": "dft", "known_error": "On crystals of molecules or chains in our tests, it missed measured formation enthalpies by 0.07 eV per atom and volumes by 3% on average. Its competing phases and elements may have used any of our builds. Put on one zero, their energies agreed within 0.13 meV per atom in nine of ten, but about one magnetic run in fifty ended in another state."}, "notes": ["A learned potential took the relaxation's first steps, and DFT finished it. No distortion of lower symmetry was looked for, except any that an order of spins or orbitals brings, so the crystal may be unstable against one.", "The values with spin–orbit coupling rest on a further run, with no atom moved. All the others leave it out.", "The hull is built from a list of measured and predicted phases of these elements, in the same method. Most of those were relaxed by a learned potential and then loosely by DFT, which in a few left the potential's cell as it was.", "The cohesive energy is relative to free atoms, and not to free molecules.", "A label such as Br1 counts that element's sites, in the structure's order.", "A real form can lie above another if it is made at high pressure or temperature. DFT can also misrank two forms, as r²SCAN puts rutile above anatase, and hcp Co above bcc.", "In a crystal of molecules, the gap in r²SCAN+rVV10 was typically 35 to 45% narrower than by G₀W₀ in our tests.", "With spin–orbit coupling a gap in r²SCAN+rVV10 is usually too narrow, so it needn't be nearer the real one than the gap without."], "structure": {"cell": {"a": 8.123, "b": 9.77, "c": 6.698}, "sites": [["Sb", "4c", 0.0147, 0.25, 0.023], ["Br", "4c", 0.4328, 0.25, 0.8423], ["Br", "8d", 0.185, 0.5645, 0.8588]], "relaxed_in": "r²SCAN+rVV10", "before_relaxation": {"source": "a measured one from the Crystallography Open Database", "space_group": "Pnma", "cell": {"a": 8.25, "b": 9.96, "c": 6.68}, "sites": [["Sb", "4c", 0.005, 0.25, 0.0267], ["Br", "4c", 0.425, 0.25, 0.829], ["Br", "8d", 0.184, 0.567, 0.858]]}}, "values": {"formation_energy_eV_per_atom": -0.663, "energy_above_hull_meV_per_atom": 6, "cohesive_energy_eV_per_atom": 2.47, "band_gap_eV": 3.26, "gap_is_direct": false, "least_direct_gap_eV": 3.4, "density_g_per_cm3": 4.52, "volume_Å3_per_atom": 33.22, "magnetic_order": "none", "formation_energy_with_spin_orbit_eV_per_atom": -0.656, "band_gap_with_spin_orbit_eV": 3.14, "least_direct_gap_with_spin_orbit_eV": 3.27, "dimensions_of_bonding": 0, "is_polar": false, "nearest_neighbours_Å": {"Sb–Br": 2.54}, "neighbours": {"Sb": "3 Br (1 at 2.54 and 2 at 2.56 Å) [SbBr₃ trigonal pyramid]", "Br1": "1 Sb at 2.54 Å", "Br2": "1 Sb at 2.56 Å"}, "lowest_mixture_of_other_formulas": [{"formula": "SbBr5", "space_group": "P6_3/mmc", "share_of_atoms": 0.75, "formation_energy_eV_per_atom": -0.402, "structure_is_by_analogy": true}, {"formula": "SbBr", "space_group": "C2/m", "share_of_atoms": 0.25, "formation_energy_eV_per_atom": -0.404, "structure_is_by_analogy": true}], "energy_above_that_mixture_meV_per_atom": -261}, "measured": ["Measured at an unlisted temperature: a = 8.250 Å, b = 9.960 Å and c = 6.680 Å (Journal of the Chemical Society, page 2218, 1962; COD 1534382). The relaxed volume is 3.2% smaller. In the measured cell, the relaxed fractional coordinates put every atom within 0.11 Å of its measured place.", "Measured on SbBr3 (phase not stated): cohesive energy 2.25 eV per atom (heats of formation).", "Measured on SbBr3 (phase not stated): density 4.35 g/cm³ (298 K).", "Measured on SbBr3 (orthorhombic): formation enthalpy -259.4 kJ/mol (298 K).", "Measured on SbBr3 (phase not stated): formation enthalpy -259 kJ/mol (298 K).", "Measured: volume 34.31 Å³/atom (diffraction)."], "notes_on_the_results": {"notes": ["The strongest bonds, judged by their lengths, form separate SbBr₃ groups, and the shortest contact between those is Sb–Br at 3.54 Å.", "The formation energy is relative to rhombohedral Sb and solid Br₂.", "The crystal lies 6 meV per atom above another structure of this formula, one from our own calculations in space group P2_1/c. That structure has a formation energy of −0.669 eV per atom and 32.8 Å³ per atom, and is listed with 16 atoms in its primitive cell. It is made of separate SbBr₃ molecules with the same bonds as the crystal's. On its own mesh of k-points, that structure's gap is 3.1 eV in r²SCAN+rVV10.", "No moments survive from a start with parallel spins.", "The band gap is indirect, from the zone-boundary point k = (0, 0.5, 0) to Γ. The least direct gap lies at Γ. Here k is in the reciprocal axes of the conventional cell."]}, "run_times": {"relaxation_and_ground_state": ["r²SCAN+rVV10 single point (16 atoms, 24 k-points, spin-polarised): 10 s on 16 vCPUs (AMD EPYC).", "r²SCAN+rVV10 single point (16 atoms, 18 k-points): 8 s on 4 vCPUs (AMD EPYC 9R45).", "r²SCAN+rVV10 relaxation, 2 runs (16 atoms): 22 s (24 k-points, 8 steps) and 71 s (72 k-points, 2 steps) on 4 vCPUs.", "r²SCAN+rVV10 single point with band energies, 2 runs (16 atoms, 24 k-points): 39 s (bands at 28 k-points) and 44 s (bands at 61 k-points) on 4 vCPUs (Intel Xeon).", "r²SCAN+rVV10 single point with band energies (16 atoms, 24 k-points, bands at 32 k-points): 6 s on 16 vCPUs (AMD EPYC).", "r²SCAN+rVV10+SOC single point with band energies, 2 runs (16 atoms, 18 k-points): 10 s (bands at 14 k-points) and 11 s (with a search for the band edges over many further k-points) on 16 vCPUs.", "Together these used 22 vCPU-minutes."]}}